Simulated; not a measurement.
{"formula": "SiO2", "space_group": "C222_1", "property": "Seebeck coefficient against doping and temperature", "of": {"carriers": "electrons"}, "method": {"name": "Boltzmann equation at a constant relaxation time, on HSE06's bands with spin–orbit coupling, as our own script fitted them to its levels and r²SCAN's", "program": "The DFT code and BoltzTraP2 26.3.1", "known_error": "In our only tests with gaps over 1 eV in r²SCAN, on three oxides and TiCoSb, whose gaps reach 2.2 eV, it fell short of all 14 measured coefficients, typically by a third. Our checks add no k-points between the lines that a note describes, so a value can occasionally be off by several times what they show, above all where many bands cross near an edge, as in a supercell."}, "notes": ["Each mass is that of one parabolic band with as many electrons and the same conductivity or Seebeck coefficient.", "The values without an axis are for grains of all orientations side by side.", "While one sign of carrier conducts, the coefficient depends on how the relaxation time changes with energy, and not on its length. The second set of values has scattering in proportion to the density of states, which in doped crystals missed measurements by more, nearly always falling short, and sometimes had the wrong sign.", "The highest power factor is sought among the dopings of 10¹⁷ to 10²¹ per cm³ that give the coefficient the carriers' own sign, and leave the Fermi level within 0.5 eV of the gap.", "Doping only moves the Fermi level in the static crystal's bands, which is crude at 10²¹ per cm³. Phonon drag and polarons are left out, and whether the crystal can be so doped or so heated isn't calculated.", "The remaining notes are on the crystal's structure and ground state.", "The gap in r²SCAN is typically 20 to 30% too narrow, by our tests."], "caution": "The crystal's structure or ground state is in some doubt; see the notes after the results.", "values": {"net_doping_per_cm3": [1e+18, 1e+19, 1e+20, 1e+21], "seebeck_coefficient_microvolt_per_K": {"300 K": [-416, -224, -75, null], "600 K": [-506, -310, -133, null], "900 K": [-559, -362, -176, null]}, "seebeck_coefficient_with_scattering_by_density_of_states_microvolt_per_K": {"300 K": [-372, -184, -51, null], "600 K": [-460, -266, -98, null], "900 K": [-512, -316, -135, null]}, "seebeck_coefficient_by_axis_microvolt_per_K": {"a": {"300 K": [-416, -224, -75, null], "600 K": [-506, -310, -133, null], "900 K": [-559, -362, -176, null]}, "b": {"300 K": [-416, -224, -74, null], "600 K": [-506, -310, -133, null], "900 K": [-559, -362, -176, null]}, "c": {"300 K": [null, null, -75, null], "600 K": [-506, -310, -133, null], "900 K": [-559, -362, -176, null]}}, "conductivity_over_relaxation_time_1e18_per_ohm_m_s": {"300 K": [0.051, 0.51, 5.0, null], "600 K": [0.05, 0.5, 4.9, null], "900 K": [0.049, 0.49, 4.8, null]}, "conductivity_over_relaxation_time_by_axis_1e18_per_ohm_m_s": {"a": {"300 K": [0.051, 0.51, 5.0, null], "600 K": [0.05, 0.5, 4.9, null], "900 K": [0.049, 0.49, 4.9, null]}, "b": {"300 K": [0.051, 0.51, 5.0, null], "600 K": [0.05, 0.5, 4.9, null], "900 K": [0.049, 0.49, 4.8, null]}, "c": {"300 K": [null, null, 4.9, null], "600 K": [0.049, 0.49, 4.9, null], "900 K": [0.049, 0.49, 4.8, null]}}, "fermi_level_above_the_conduction_band_bottom_eV": {"300 K": [-0.06, 0.01, 0.14, null], "600 K": [-0.17, -0.05, 0.12, null], "900 K": [-0.31, -0.13, 0.09, null]}, "conductivity_mass_in_electron_masses": {"300 K": [0.56, 0.56, 0.57, null], "600 K": [0.56, 0.57, 0.58, null], "900 K": [0.57, 0.57, 0.58, null]}, "seebeck_mass_in_electron_masses": {"300 K": [0.55, 0.55, 0.55, null], "600 K": [0.55, 0.55, 0.56, null], "900 K": [0.56, 0.56, 0.56, null]}, "highest_power_factor_over_relaxation_time_1e10_W_per_m_K2_s": {"300 K": 3.1, "600 K": 8.7, "900 K": 16}, "doping_at_that_power_factor_per_cm3": {"300 K": 4e+19, "600 K": 1e+20, "900 K": 2e+20}, "seebeck_coefficient_at_that_power_factor_microvolt_per_K": {"300 K": -129, "600 K": -131, "900 K": -134}, "gap_of_these_bands_eV": 7.49}, "structure": {"cell": {"a": 4.933, "b": 8.82, "c": 8.209}, "sites": [["Si", "8c", 0.0906, 0.1639, 0.4372], ["O", "4a", 0.809, 0, 0], ["O", "4b", 0, 0.1542, 0.25], ["O", "8c", 0.161, 0.2181, 0.9515]], "relaxed_in": "r²SCAN", "starting_structure": "a calculated one from the Materials Project"}, "ground_state": {"method": "r²SCAN", "program": "dft", "energy_above_hull_meV_per_atom": 9, "magnetic_order": "none"}, "notes_on_the_results": {"notes": ["The bands are r²SCAN's, corrected by a fit to HSE06's own levels at 63 k-points. Near the edges the fit misses a point that is left out of it by about 1 meV, on average.", "The bands have a gap of 7.49 eV, against a gap of 6.33 eV in r²SCAN with spin–orbit coupling.", "Within 0.3 eV of their bottom, the conduction bands have minima at Γ (one valley).", "The sums count the calculated bands' states within 1.2 eV of the band edges, with BoltzTraP2's limit on the Fermi function's argument (fd._FD_XMAX) set to 60. For the second set, our script finds the mean squared velocity at each energy in bins of 0.005 meV, on up to eight randomly shifted k-meshes.", "BoltzTraP2 interpolated the bands from 916 k-points that symmetry leaves distinct, and misses further points near the edges by about 1 meV. The crystal's lattice planes lie up to 8.2 Å apart, so each k-point near a band edge was put on a line of 16 across the zone, at right angles to those planes. As a check, the sums were repeated with lines of half as many, and with a Fourier series that is smoother from one line to the next, each time with other random shifts. That changes the given tables of Seebeck coefficients and conductivities by 5% or less, with a coefficient's size taken as at least 86 μV/K and at most 500. Any that it changes by over 5%, or doesn't give, is null, as is an axis's coefficient wherever its conductivity is. So is any mass or power factor that rests on one, or itself changes by over 10%, or whose best doping isn't settled.", "A Seebeck coefficient is also null where the Fermi level would lie over 0.5 eV beyond the gap, which wasn't calculated.", "The remaining notes are on the crystal's structure and ground state.", "The crystal's relaxation began in space group P2_1 with 12 atoms in the primitive cell, and ended within 0.03 Å of the higher symmetry of space group C222_1.", "The crystal lies 9 meV per atom above another structure of this formula, a measured one (COD 9005017) in space group P3_221."]}, "run_times": {"this_property": ["r²SCAN+SOC single point with band energies, 6 runs (12 atoms, 48 k-points): from 8 s (bands at 5 k-points) to 24 s (bands at 111 k-points) on 16 vCPUs (AMD EPYC), summing to 89 s.", "Gaussian-process model of a hybrid's correction to the bands, 3 runs: 2 to 4 s each on 4 vCPUs (AMD EPYC), summing to 9 s.", "HSE06+SOC single point with band energies, 2 runs (12 atoms, 32 k-points, light settings): 68 s (bands at 20 k-points) and 1.7 min (bands at 27 k-points) on 16 vCPUs (AMD EPYC).", "r²SCAN+SOC single point with band energies, 3 runs (12 atoms, 48 k-points): from 26 s (bands at 210 k-points) to 2.2 min (bands at 211 k-points) on 16 vCPUs (Intel Xeon), summing to 3.4 min.", "BoltzTraP2, band interpolation and Boltzmann transport, 3 runs (12 atoms, 16 bands): from 41 s (480 irreducible k-points) to 53 s (916 irreducible k-points) on 4 vCPUs (AMD EPYC), summing to 2.4 min.", "BoltzTraP2, band interpolation and search for valleys (12 atoms, 16 bands, 290 irreducible k-points): 6 s on 4 vCPUs (AMD EPYC).", "Together these used 2.2 vCPU-hours."]}}